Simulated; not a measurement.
{"formula": "Y2Ni16Al", "space_group": "R3m", "property": "magnetic moments under pressure", "method": {"name": "r²SCAN, from cells of slightly less and more volume with the shape and atoms relaxed, at 0 K", "program": "dft", "known_error": "In our tests of r²SCAN on three strongly magnetic metals, the net moment's fall with pressure was within 12% of the measured one in two of them, but three times too small in YFe₂, and in 29 crystals whose d ln m/d ln V was 1 or more, another meta-GGA found no magnetic order in half, and typically differed by a factor of two in the rest."}, "notes": ["The remaining notes are on the crystal's structure and ground state.", "r²SCAN can give a metal moments that are too large, or that the real one lacks, and can choose the wrong order."], "values": {"log_moment_slope_with_log_volume": 1.7, "hydrostatic_bulk_modulus_GPa": 172}, "structure": {"cell": {"a": 8.219, "c": 12.031}, "sites": [["Y", "3a", 0, 0, 0], ["Y", "3a", 0, 0, 0.3126], ["Ni", "3a", 0, 0, 0.552], ["Ni", "9b", 0.1654, 0.8346, 0.8309], ["Ni", "9b", 0.1675, 0.8325, 0.1423], ["Ni", "9b", 0.1677, 0.8323, 0.4873], ["Ni", "18c", -0.0002, 0.2957, 0.653], ["Al", "3a", 0, 0, 0.7436]], "relaxed_in": "r²SCAN", "starting_structure": "a calculated one from the Alexandria database"}, "ground_state": {"method": "r²SCAN", "program": "dft", "energy_above_hull_meV_per_atom": 31, "magnetic_order": "ferromagnetic"}, "notes_on_the_results": {"notes": ["With 2% less and more volume (steps of 0.02 in ln V), and the shape and atoms relaxed, in the same magnetic order, the pressure changes by +3.62 and −3.27 GPa, which is a bulk modulus of 172 GPa. Each 1% of volume changes a by 0.34% and c by 0.32%.", "The integral of the spin density's size, which is 0.48 μB per atom, changes by −3.19% when squeezed and by +3.60% when stretched, so d ln m/d ln V is 1.70. The net moment changes by −0.164 and +0.196 μB per formula unit."]}, "run_times": {"this_property": ["r²SCAN relaxation in a fixed cell, 5 runs (19 atoms, 400 k-points, spin-polarised): from 1.9 min to 3.1 min (both of those: 3 steps) on 16 vCPUs (Intel Xeon), summing to 14 min."]}}